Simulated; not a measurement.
{"formula": "K2NiI4", "space_group": "P-1", "property": "magnetic ground state among collinear orders", "method": {"name": "r²SCAN+U+rVV10 (U = 2.4 eV on Ni)", "program": "dft", "known_error": "On oxides and halides with a U in our tests, it told rightly whether a magnet has a net moment or is an antiferromagnet in 158 of 184, missed measured ordered moments by 0.3 μB on average, and gave an order to 10 of 11 that really have none. Its competing phases and elements may have used any of our builds. Put on one zero, their energies agreed within 0.13 meV per atom in nine of ten, but about one magnetic run in fifty ended in another state."}, "notes": ["The moments are spins alone, and a site's is that within a sphere whose radius is about 0.4 of its atom's shortest bond.", "A label such as I4 counts that element's sites, in the structure's order.", "The values with spin–orbit coupling rest on a further run, with no atom moved and the spins started along c. All the others leave it out.", "In our tests on five chlorides and bromides, the gap in r²SCAN with a U was up to 1.5 eV too narrow.", "With spin–orbit coupling a gap in r²SCAN+U+rVV10 is usually too narrow, so it needn't be nearer the real one than the gap without."], "caution": "Some of these results are doubtful; see the notes after them.", "structure": {"cell": {"a": 7.564, "b": 7.89, "c": 9.696, "alpha": 89.96, "beta": 70.99, "gamma": 89.54}, "sites": [["K", "2i", 0.2176, 0.2325, 0.4462], ["K", "2i", 0.2541, 0.2641, 0.9352], ["Ni", "2i", 0.2368, 0.7494, 0.6942], ["I", "2i", 0.0014, 0.0001, 0.7668], ["I", "2i", 0.0039, 0.4999, 0.7473], ["I", "2i", 0.3965, 0.7622, 0.4143], ["I", "2i", 0.4083, 0.7349, 0.8852]], "relaxed_in": "r²SCAN+U+rVV10 (U = 2.4 eV on Ni)", "starting_structure": "a guess, made by putting other elements into another crystal's structure, and relaxing or resizing it with learned potentials"}, "values": {"magnetic_order": "antiferromagnetic", "kind_of_order_is_decided_in_this_method": true, "net_moment_μB_per_formula_unit": 0.0, "site_moments_μB": {"Ni": [1.58, -1.58], "I4": [0.03, -0.03], "I3": [0.03, -0.03], "I1": [0.05, -0.05], "I2": [0.05, -0.05]}, "with_spin_orbit": {"sizes_of_spin_moments_μB": {"Ni": 1.57}}, "without_it_on_the_same_k_points": {"sizes_of_spin_moments_μB": {"Ni": 1.58}}, "list_of_orders": [{"order": "the ground state's order (spins opposed in half of the Ni–Ni pairs at 5.99 Å, half at 7.05 Å and half at 7.17 Å)", "energy_meV_per_magnetic_atom": -6.3}, {"order": "spins opposed in none of the Ni–Ni pairs at 5.99 Å, all at 7.05 Å and all at 7.17 Å", "energy_meV_per_magnetic_atom": -1.6}, {"order": "spins opposed in all of the Ni–Ni pairs at 5.99 Å, all at 7.05 Å and all at 7.17 Å", "energy_meV_per_magnetic_atom": -1.4}, {"order": "spins opposed in none of the Ni–Ni pairs at 5.99 Å, all at 7.05 Å and none at 7.17 Å", "energy_meV_per_magnetic_atom": -1.1}, {"order": "parallel spins", "energy_meV_per_magnetic_atom": 0}]}, "ground_state": {"method": "r²SCAN+U+rVV10", "program": "dft", "energy_above_hull_meV_per_atom": 50}, "notes_on_the_results": {"notes": ["By their coarse meshes of k-points, the list's energies can be several meV off.", "The crystal's relaxation began in space group P2_1/m with 14 atoms in the primitive cell, and didn't keep that symmetry.", "Spins are opposed in all of the Ni–Ni pairs at 5.96 Å and in none at 6.01 Å. The spins form alternating (1 −1 0) layers, 5.3 Å apart.", "This is the lowest state found from ten collinear starts. The list's distances and energies, per Ni, are from rougher runs with fewer k-points, on the structure relaxed from parallel spins. With the two compared states relaxed and with the full k-points, this state lies 7.0 meV per Ni below parallel spins. The list leaves out further states, from −0.9 up.", "The electrons with a U may settle in several states, and this is the lowest that a search found in this cell.", "The ground state's band edges weren't searched for again with spin–orbit coupling, so its gap with that may be too wide."]}}